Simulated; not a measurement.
{"formula": "CaGe(BO3)2", "space_group": "R-3", "property": "shifts of the vibrations at Γ with pressure", "method": {"name": "harmonic modes at Γ, from force constants by perturbation theory in r²SCAN, in cells with 2% less and more volume, with the shape and atoms relaxed", "program": "The DFT code, with our own scripts for the modes and their slopes", "known_error": "In our tests on 14 insulators without moments, half of 62 measured slopes, all under 10 cm⁻¹ per GPa, were met within 0.4, and nine in ten within 1.1."}, "notes": ["A Grüneisen parameter is −d ln ν/d ln V, and a slope is that times the frequency over the bulk modulus, both at zero pressure and 0 K.", "Polar modes are taken at their transverse frequencies.", "In our tests, two codes' Grüneisen parameters differed by up to 0.15 for lines above 170 cm⁻¹, and mostly by up to 0.4 for those from 90 to 150, and none under 90 was compared.", "The remaining notes are on the crystal's structure and ground state.", "The gap in r²SCAN is typically 20 to 30% too narrow, by our tests."], "values": {"highest_mode_slope_cm-1_per_GPa": 5.0, "highest_mode_gruneisen_parameter": 0.53, "least_gruneisen_parameter_of_modes_from_50_cm-1": -0.11, "modes": [{"frequency_cm-1": 187, "symmetry": "Eu", "allowed_in": "infrared", "gruneisen_parameter": 1.76, "slope_cm-1_per_GPa": 2.5, "kinetic_energy_and_motion": "Ca 69%, O 23%"}, {"frequency_cm-1": 226, "symmetry": "Au", "allowed_in": "infrared", "gruneisen_parameter": 1.1, "slope_cm-1_per_GPa": 1.9, "kinetic_energy_and_motion": "Ca 56%, O 42%"}, {"frequency_cm-1": 231, "symmetry": "Eg", "allowed_in": "Raman", "gruneisen_parameter": 0.78, "slope_cm-1_per_GPa": 1.3, "kinetic_energy_and_motion": "O 90%; shifts BO₃ groups"}, {"frequency_cm-1": 291, "symmetry": "Eu", "allowed_in": "infrared", "gruneisen_parameter": 0.54, "slope_cm-1_per_GPa": 1.2, "kinetic_energy_and_motion": "O 62%, Ge 28%"}, {"frequency_cm-1": 325, "symmetry": "Ag", "allowed_in": "Raman", "gruneisen_parameter": 0.65, "slope_cm-1_per_GPa": 1.6, "kinetic_energy_and_motion": "O 91%; turns BO₃ groups"}, {"frequency_cm-1": 352, "symmetry": "Au", "allowed_in": "infrared", "gruneisen_parameter": 0.89, "slope_cm-1_per_GPa": 2.4, "kinetic_energy_and_motion": "Ge 42%, O 32%, Ca 24%"}, {"frequency_cm-1": 400, "symmetry": "Eu", "allowed_in": "infrared", "gruneisen_parameter": 1.4, "slope_cm-1_per_GPa": 4.2, "kinetic_energy_and_motion": "O 59%, Ge 32%; stretches Ge–O"}, {"frequency_cm-1": 409, "symmetry": "Au", "allowed_in": "infrared", "gruneisen_parameter": 1.62, "slope_cm-1_per_GPa": 4.9, "kinetic_energy_and_motion": "O 57%, Ge 24%, B 17%; stretches Ge–O"}, {"frequency_cm-1": 412, "symmetry": "Eg", "allowed_in": "Raman", "gruneisen_parameter": 1.41, "slope_cm-1_per_GPa": 4.3, "kinetic_energy_and_motion": "O 94%; turns BO₃ groups"}, {"frequency_cm-1": 462, "symmetry": "Ag", "allowed_in": "Raman", "gruneisen_parameter": 1.23, "slope_cm-1_per_GPa": 4.2, "kinetic_energy_and_motion": "O 70%, B 30%; shifts BO₃ groups"}, {"frequency_cm-1": 663, "symmetry": "Eg", "allowed_in": "Raman", "gruneisen_parameter": 0.55, "slope_cm-1_per_GPa": 2.7, "kinetic_energy_and_motion": "O 93%; bends BO₃ groups"}, {"frequency_cm-1": 683, "symmetry": "Eu", "allowed_in": "infrared", "gruneisen_parameter": 0.68, "slope_cm-1_per_GPa": 3.5, "kinetic_energy_and_motion": "O 89%; bends BO₃ groups"}, {"frequency_cm-1": 731, "symmetry": "Au", "allowed_in": "infrared", "gruneisen_parameter": -0.11, "slope_cm-1_per_GPa": -0.6, "kinetic_energy_and_motion": "B 71%, O 28%; bends BO₃ groups"}, {"frequency_cm-1": 752, "symmetry": "Ag", "allowed_in": "Raman", "gruneisen_parameter": 0.03, "slope_cm-1_per_GPa": 0.2, "kinetic_energy_and_motion": "B 61%, O 39%; bends BO₃ groups"}, {"frequency_cm-1": 978, "symmetry": "Au", "allowed_in": "infrared", "gruneisen_parameter": 0.49, "slope_cm-1_per_GPa": 3.6, "kinetic_energy_and_motion": "O 99%; stretches B–O symmetrically"}, {"frequency_cm-1": 979, "symmetry": "Ag", "allowed_in": "Raman", "gruneisen_parameter": 0.49, "slope_cm-1_per_GPa": 3.6, "kinetic_energy_and_motion": "O 100%; stretches B–O symmetrically"}, {"frequency_cm-1": 1241, "symmetry": "Eg", "allowed_in": "Raman", "gruneisen_parameter": 0.56, "slope_cm-1_per_GPa": 5.2, "kinetic_energy_and_motion": "B 76%, O 24%; stretches B–O antisymmetrically"}, {"frequency_cm-1": 1246, "symmetry": "Eu", "allowed_in": "infrared", "gruneisen_parameter": 0.53, "slope_cm-1_per_GPa": 5.0, "kinetic_energy_and_motion": "B 74%, O 26%; stretches B–O antisymmetrically"}], "bulk_modulus_GPa": 134, "percent_change_of_axes_for_1_percent_of_volume": {"a": 0.19, "c": 0.62}}, "structure": {"cell": {"a": 4.708, "c": 15.637}, "sites": [["Ca", "3a", 0, 0, 0], ["Ge", "3b", 0, 0, 0.5], ["B", "6c", 0, 0, 0.2335], ["O", "18f", 0.0207, 0.4013, 0.9042]], "relaxed_in": "r²SCAN", "starting_structure": "a calculated one, made by putting other elements into a structure from the Materials Project or the Crystallography Open Database and relaxing it with the learned potential PET-OMat"}, "ground_state": {"method": "r²SCAN", "program": "dft", "energy_above_hull_meV_per_atom": 6, "magnetic_order": "none"}, "notes_on_the_results": {"notes": ["A separate calculation of its harmonic spectrum, by frozen waves, found no imaginary mode at its own wavevectors."]}, "run_times": {"this_property": ["r²SCAN relaxation in a fixed cell, 5 runs (10 atoms, 432 k-points): from 5 s (1 step) to 15 s (5 steps) on 16 vCPUs (AMD EPYC), summing to 43 s.", "r²SCAN DFPT Γ-point phonons with their ground state, 3 runs (10 atoms, 100 k-points): 6 to 16 s each on 16 vCPUs, summing to 37 s.", "Together these used 21 vCPU-minutes."]}}